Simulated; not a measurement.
{"formula": "CaFe(NO)(CN)5·4H2O", "space_group": "P-1", "property": "orbital make-up of the electronic states", "method": {"name": "r²SCAN+rVV10, with Löwdin's projections of the states", "program": "our DFT code", "known_error": "In our tests on 61 crystals, our DFT code and VASP agreed within 0.05 eV on a centre and 1 point on a share nine times in ten, but another choice of orbitals often changes a share by 10 to 60% of itself, and typically moves a centre by 0.1 eV, or by 0.3 for an early metal's d and 0.7 for a metal's p."}, "notes": ["Our DFT code projects the states on free atoms' orbitals, made orthogonal by Löwdin's method, and our own script averages over energy, so counts and shares are approximate.", "A shell's centre is the mean energy of the middle 80% of its filled states, over all its element's atoms, and its marks are the means around their 10% and 90% points. Its count includes its share of the bonds, so a formally empty shell has one too.", "What a shell has below the lowest energy that is counted, as in the 2s bands of N, O and F, is left out, so its count can be short.", "Energies are from the valence-band top, and states are counted down to −12 eV. A shell may have gaps between its marks, so its centre is a mean and needn't be a level. Weight in a distant band can pull a mark far out, and the centre too.", "The shares of the highest filled and the lowest empty state are means over any states that are degenerate with them. Those within 0.3 eV can differ, since a flatter band nearby can outweigh that state.", "The rest of the states lies in shells that aren't named, such as most elements' outer s, or in no orbital, as between the atoms. Most metals' empty p shells aren't projected on, so their neighbours' counts and shares take in part of that weight.", "The empty d shell of Ca is projected on for the shares, and not for the counts.", "The d shell of Ca is wide enough to take in part of the neighbours' states, so its weight in the filled states can be too high.", "The remaining notes are on the crystal's structure and ground state.", "The gap in r²SCAN+rVV10 is typically 20 to 30% too narrow, by our tests."], "values": {"filled_shells": {"Fe 3d": {"electrons_per_atom": 6.6, "centre_eV": -2.08, "lower_mark_eV": -5.6, "upper_mark_eV": -0.1}, "C 2p": {"electrons_per_atom": 2.5, "centre_eV": -2.97, "lower_mark_eV": -6.0, "upper_mark_eV": -1.3}, "O 2p": {"electrons_per_atom": 4.8, "centre_eV": -4.01, "lower_mark_eV": -7.8, "upper_mark_eV": -1.1}, "N 2p": {"electrons_per_atom": 3.5, "centre_eV": -2.66, "lower_mark_eV": -7.0, "upper_mark_eV": -1.1}, "H 1s": {"electrons_per_atom": 0.3, "centre_eV": -6.68, "lower_mark_eV": -7.4, "upper_mark_eV": -3.9}}, "shares_within_0.3_eV_of_the_valence_band_top_percent": {"Fe 3d": 69, "N 2p": 26, "O 2p": 2, "C 2p": 2, "the rest": 1}, "shares_within_0.3_eV_of_the_conduction_band_bottom_percent": {"N 2p": 46, "O 2p": 27, "Fe 3d": 21, "C 2p": 2, "the rest": 4}, "shares_of_the_highest_filled_state_percent": {"Fe 3d": 68, "N 2p": 26, "O 2p": 3, "C 2p": 2, "the rest": 1}, "shares_of_the_lowest_empty_state_percent": {"N 2p": 45, "O 2p": 27, "Fe 3d": 21, "C 2p": 2, "the rest": 5}}, "structure": {"cell": {"a": 7.566, "b": 8.879, "c": 9.907, "alpha": 77.96, "beta": 68.12, "gamma": 78.92}, "sites": [["Ca", "2i", 0.0652, 0.2549, 0.2322], ["Fe", "2i", 0.3825, 0.2081, 0.6628], ["C", "2i", 0.1738, 0.3721, 0.6884], ["C", "2i", 0.2199, 0.0602, 0.6803], ["C", "2i", 0.2846, 0.1647, 0.8725], ["C", "2i", 0.4204, 0.9556, 0.3184], ["C", "2i", 0.4711, 0.6575, 0.3077], ["O", "2i", 0.0314, 0.7568, 0.5096], ["O", "2i", 0.1389, 0.6368, 0.9045], ["O", "2i", 0.3034, 0.7878, 0.0308], ["O", "2i", 0.3379, 0.3868, 0.1012], ["O", "2i", 0.4796, 0.7329, 0.6424], ["N", "2i", 0.0526, 0.4758, 0.709], ["N", "2i", 0.121, 0.9683, 0.6958], ["N", "2i", 0.2247, 0.1367, -0.0002], ["N", "2i", 0.301, 0.0527, 0.3013], ["N", "2i", 0.3793, 0.5831, 0.2828], ["N", "2i", 0.4644, 0.2433, 0.4813], ["H", "2i", 0.0175, 0.8495, 0.4412], ["H", "2i", 0.104, 0.6762, 0.4512], ["H", "2i", 0.1806, 0.6973, 0.957], ["H", "2i", 0.1888, 0.5306, 0.93], ["H", "2i", 0.2804, 0.9, 0.0269], ["H", "2i", 0.2882, 0.7442, 0.1322], ["H", "2i", 0.3597, 0.4538, 0.1586], ["H", "2i", 0.4592, 0.3214, 0.0612]], "relaxed_in": "r²SCAN+rVV10", "starting_structure": "a measured one from the Crystallography Open Database"}, "ground_state": {"method": "r²SCAN+rVV10", "program": "our DFT code", "energy_above_hull_meV_per_atom": 318, "magnetic_order": "none"}, "notes_on_the_results": {"notes": ["The remaining notes are on the crystal's structure and ground state.", "Its volume ends 7% smaller than in the measured structure from which it began. The calculation leaves out thermal and zero-point expansion."]}, "run_times": {"this_property": ["Our DFT code, r²SCAN+rVV10 single point with density of states, 2 runs (52 atoms, 36 k-points, 336-point k-mesh for the density of states): 2.0 to 2.9 min each on 16 vCPUs (AMD EPYC).", "Of these, the runs added for the analysis of the shells (methods run: r²SCAN+rVV10) used 46 vCPU-minutes.", "Of these, the runs added for the analysis of the band edges (methods run: r²SCAN+rVV10) used 33 vCPU-minutes.", "A calculation may also rest on runs that weren't added for it."]}}